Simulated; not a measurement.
{"formula": "CsInCl3", "space_group": "I4/m", "property": "relaxed structure and ground state", "method": {"name": "vdW-DF3-opt2", "program": "VASP 6.6.1", "in_general": "The crystal is relaxed with density functional theory in VASP, a plane-wave PAW code, using vdW-DF3-opt2, a nonlocal van der Waals functional, with spin. DFT starts from a learned potential's guess (PET-MAD or PET-OMat) where that lies near the starting structure, and from the starting structure too where the guess goes far. A few collinear magnetic orders are tried wherever a moment survives, and the relaxation keeps the starting symmetry unless such an order lowers it. All this is at 0 K, for perfectly ordered crystals, without zero-point energy, spin–orbit coupling or a Hubbard U. VASP gives the energies, forces and stresses, and our own optimiser moves the atoms and the cell, with the stress corrected for the finite cutoff."}, "structure": {"cell": {"a": 16.87, "c": 10.994}, "sites": [["Cs", "4d", 0, 0.5, 0.25], ["Cs", "16i", 0.1091, 0.212, 0.2196], ["In", "2a", 0, 0, 0], ["In", "2b", 0, 0, 0.5], ["In", "8h", 0.0917, 0.6927, 0], ["In", "8h", 0.2471, 0.4162, 0], ["Cl", "4e", 0, 0, 0.2697], ["Cl", "8h", 0.0483, 0.8367, 0], ["Cl", "8h", 0.0519, 0.3521, 0], ["Cl", "8h", 0.1361, 0.5516, 0], ["Cl", "8h", 0.2359, 0.7402, 0], ["Cl", "8h", 0.363, 0.5641, 0], ["Cl", "16i", 0.0934, 0.6988, 0.234]], "relaxed_in": "vdW-DF3-opt2", "starting_structure": "a calculated one from the Open Quantum Materials Database", "before_relaxation": {"space_group": "I4/m", "cell": {"a": 17.144, "c": 11.125}, "sites": [["Cs", "4d", 0, 0.5, 0.25], ["Cs", "16i", 0.1081, 0.2121, 0.2206], ["In", "2a", 0, 0, 0], ["In", "2b", 0, 0, 0.5], ["In", "8h", 0.0928, 0.6943, 0], ["In", "8h", 0.244, 0.4163, 0], ["Cl", "4e", 0, 0, 0.2711], ["Cl", "8h", 0.0482, 0.8363, 0], ["Cl", "8h", 0.0486, 0.351, 0], ["Cl", "8h", 0.1374, 0.5544, 0], ["Cl", "8h", 0.2351, 0.7421, 0], ["Cl", "8h", 0.3642, 0.5626, 0], ["Cl", "16i", 0.0942, 0.6995, 0.2325]]}}, "values": {"volume_Å3_per_atom": 31.29, "density_g_per_cm3": 3.76, "formation_energy_eV_per_atom": -1.66, "band_gap_eV": 1.75, "least_direct_gap_eV": 1.87, "magnetic_order": "none"}, "notes_on_the_results": {"notes": ["Relaxed CsInCl₃: space group I4/m, 50 atoms in the primitive cell, 31.29 Å³ per atom, 3.76 g/cm³", "Neighbours: Cs1 has 12 Cl (4 at 3.69, 4 at 3.71 and 4 at 3.81 Å) [CsCl₁₂ cuboctahedron]. Cs2 has 11 Cl at 3.42 to 4.12 Å. In1 has 6 Cl (4 at 2.87 and 2 at 2.97 Å) [InCl₆ octahedron]. In2 and In3 have 6 Cl at 2.50 to 2.57 Å [InCl₆ octahedron]. In4 has 7 Cl at 2.95 to 3.47 Å [distorted InCl₇ pentagonal bipyramid]. Cl1, Cl2, Cl4 and Cl7 have 2 In (1 at 2.50 to 2.57 and 1 at 2.87 to 3.04 Å) (158 to 180° apart) and 4 Cs at 3.65 to 4.12 Å. Cl3 has 2 In at 2.54 and 3.47 Å and 4 Cs (2 at 3.51 and 2 at 3.81 Å). Cl5 has 2 In at 2.56 and 3.05 Å (166° apart) and 4 Cs (2 at 3.53 and 2 at 3.89 Å). Cl6 has 3 In (1 at 2.55, 1 at 3.17 and 1 at 3.31 Å) and 2 Cs at 3.42 Å.", "Formation energy: −1.660 eV per atom, from bcc Cs (space group Im-3m), tetragonal In (space group I4/mmm) and Cl₂ molecules.", "Magnetism: no moments survive from a start with parallel spins.", "Band gap (vdW-DF3-opt2): 1.75 eV, indirect, from the zone-boundary point k = (0.5, 0.5, 0) to the zone-boundary point k = (0.5, 0, 0.5). The least direct gap is 1.87 eV, at the zone-boundary point k = (0.5, 0, 0.5). Here k is in the reciprocal axes of the conventional cell."]}, "run_times": {"this_calculation": ["The learned potential PET-MAD, first guess at the structure, which DFT may not use (50 atoms): 18 s on 4 vCPUs (AMD EPYC).", "VASP, vdW-DF3-opt2 single point (50 atoms, 4 k-points, spin-polarised, light settings): 14 min on 32 vCPUs (Intel Xeon).", "The learned potential PET-OMat, finite-difference Hessian to precondition DFT's relaxation, 2 runs (50 atoms): 12 to 14 s each on 4 vCPUs (Intel Xeon).", "VASP, vdW-DF3-opt2 relaxation, 2 runs (50 atoms): 44 min (4 k-points, 6 steps) and 48 min (3×3×3 k-mesh, 3 steps) on 32 vCPUs (AMD EPYC).", "VASP, vdW-DF3-opt2 single point with band energies (50 atoms, 3×3×3 k-mesh, bands at 73 k-points): 1.9 h on 32 vCPUs (AMD EPYC).", "Together these used 116 vCPU-hours."]}}